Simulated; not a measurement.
{"series": "Loss of NMe2 from Al(NMe2)ₙ as a radical, in the gas", "what_changes": "the number of ligands, n", "about": "These values are gathered from the members' own records, and the series may have further members that aren't given here. A pair of members is compared in the methods that have both. The methods disagree on it if two put it in opposite orders, each by more than any stated margin, and it's otherwise too close to tell if one is within that margin. Signs are counted likewise. A percentage is null where the mean size is within the margin. Agreement between methods doesn't show that they're right.", "quantities": [{"quantity": "the reaction's enthalpy at 298 K, in kJ/mol", "methods_and_checks": ["Single points, in Gaussian bases, on PBE0-D3(BJ) structures, with shared vibrational and spin–orbit terms. CCSD(T) is in a triple-zeta basis, with MP2's correction to quadruple zeta. A member may never have been made. The check that follows covers only the members that are marked as within it. On 36 measured main-group bond enthalpies (nearly all to H, halogens or alkyls, and none of them to Ga or In), ωB97M-V is off by a mean of 10 kJ/mol (3.1%), and passes the marks that were set beforehand."], "members": [{"member": "Al(NMe2)3", "ωB97M-V": 397.7, "PBE0-D3(BJ)": 364.9, "r²SCAN-D4": 353.9, "ωB97M(2)": 390.4, "CCSD(T)": 390.0}, {"member": "Al(NMe2)2", "ωB97M-V": 178.1, "PBE0-D3(BJ)": 195.1, "r²SCAN-D4": 203.0, "ωB97M(2)": 193.2, "CCSD(T)": 197.1}, {"member": "Al(NMe2)", "ωB97M-V": 373.1, "PBE0-D3(BJ)": 353.7, "r²SCAN-D4": 347.4, "ωB97M(2)": 375.0, "CCSD(T)": 368.3}], "agreement": {"margin": 4.0, "all methods": {"on_each_member's_sign": {"agree": 3, "disagree": 0}, "on_each_pair's_order": {"agree": 3, "disagree": 0}}, "PBE0-D3(BJ) against ωB97M-V": {"on_each_member's_sign": {"agree": 3, "disagree": 0}, "on_each_pair's_order": {"agree": 3, "disagree": 0}, "mean_difference": -11.7, "mean_absolute_difference_as_percent_of_the_mean_size": 7.3, "mean_absolute_difference_in_changes_between_members_as_percent_of_their_mean_size": 22.7}, "r²SCAN-D4 against ωB97M-V": {"on_each_member's_sign": {"agree": 3, "disagree": 0}, "on_each_pair's_order": {"agree": 3, "disagree": 0}, "mean_difference": -14.9, "mean_absolute_difference_as_percent_of_the_mean_size": 9.9, "mean_absolute_difference_in_changes_between_members_as_percent_of_their_mean_size": 31.3}, "ωB97M(2) against ωB97M-V": {"on_each_member's_sign": {"agree": 3, "disagree": 0}, "on_each_pair's_order": {"agree": 3, "disagree": 0}, "mean_difference": 3.23, "mean_absolute_difference_as_percent_of_the_mean_size": 2.6, "mean_absolute_difference_in_changes_between_members_as_percent_of_their_mean_size": 10.2}, "CCSD(T) against ωB97M-V": {"on_each_member's_sign": {"agree": 3, "disagree": 0}, "on_each_pair's_order": {"agree": 3, "disagree": 0}, "mean_difference": 2.17, "mean_absolute_difference_as_percent_of_the_mean_size": 3.3, "mean_absolute_difference_in_changes_between_members_as_percent_of_their_mean_size": 12.2}}}, {"quantity": "the length of the bond that breaks, in Å", "methods_and_checks": ["Relaxed in PBE0-D3(BJ), in the DFT code. On 33 measured gas-phase bond lengths, PBE0-D3(BJ) is off by a mean of 0.009 Å (0.5%), and passes the marks that were set beforehand."], "members": [{"member": "Al(NMe2)3", "PBE0-D3(BJ)": 1.777}, {"member": "Al(NMe2)2", "PBE0-D3(BJ)": 1.789}, {"member": "Al(NMe2)", "PBE0-D3(BJ)": 1.804}]}]}